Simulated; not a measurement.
{"formula": "Na3USn2Te6", "space_group": "C2/m", "property": "relaxed structure and formation energy", "method": {"name": "r²SCAN+rVV10", "program": "dft", "known_error": "On compounds of Pa to Cm in our tests, with or without rVV10, it missed over 50 measured formation enthalpies by 0.07 to 0.08 eV per atom and 147 volumes by 2.2% on average. Its competing phases and elements may have used any of our builds. Put on one zero, their energies agreed within 0.13 meV per atom in nine of ten, but about one magnetic run in fifty ended in another state."}, "notes": ["A learned potential took the relaxation's first steps, and DFT finished it. No distortion of lower symmetry was looked for, except any that an order of spins or orbitals brings, so the crystal may be unstable against one.", "The values with spin–orbit coupling rest on a further run, with no atom moved and the spins started along c. All the others leave it out. With Pa to Cm we haven't tested the coupling's effect on the formation energy against measurement, and it can differ much between functionals and between programs.", "The hull is built from a list of measured and predicted phases of these elements, in the same method. Most of those were relaxed by a learned potential and then loosely by DFT, which in a few left the potential's cell as it was.", "In our tests the cohesive energies of Th to Cm missed by up to 1 eV per atom.", "A label such as Na1 counts that element's sites, in the structure's order.", "The formation energy is relative to bcc Na, α-U, grey Sn and trigonal Te.", "Our list of phases has no other structure of this formula, so none was compared.", "A partly filled 5f shell has several states in r²SCAN, and a calculation can end in one that is up to 0.1 eV per atom above the lowest, with another gap and another ranking of the magnetic orders.", "The moments on uranium are the spins alone, without the orbital moment, which opposes the spin and is usually as large or larger. The real moments on uranium, and their order, may be quite different, or they may vanish.", "Uranium has no stable isotope, so this crystal is radioactive.", "Its gap is called direct or indirect in the zone of the magnetic cell, which is twice as large as the crystal's primitive cell and folds its bands.", "r²SCAN+rVV10 can choose the wrong magnetic order, or give one to a crystal that really has none."], "caution": "Some of these results are doubtful; see the notes after them.", "values": {"formation_energy_eV_per_atom": -0.799, "energy_above_hull_meV_per_atom": 9, "cohesive_energy_eV_per_atom": 3.41, "band_gap_eV": 0.3, "gap_is_direct": false, "least_direct_gap_eV": 0.4, "density_g_per_cm3": 5.69, "volume_Å3_per_atom": 31.83, "magnetic_order": "antiferromagnetic", "kind_of_order_is_decided_in_this_method": true, "net_moment_μB_per_formula_unit": 0.0, "formation_energy_with_spin_orbit_eV_per_atom": -0.803, "band_gap_with_spin_orbit_eV": 0.33, "dimensions_of_bonding": 3, "is_polar": false, "nearest_neighbours_Å": {"U–Te": 3.01, "Sn–Te": 3.14, "Na–Te": 3.2}, "neighbours": {"Na1": "6 Te (4 at 3.20 and 2 at 3.33 Å) [NaTe₆ octahedron, angles 85 to 95°]", "Na2": "6 Te (2 at 3.20 and 4 at 3.26 Å) [NaTe₆ octahedron, angles 84 to 94°]", "U": "6 Te at 3.01 Å [UTe₆ octahedron]", "Sn": "6 Te (2 at 3.14, 2 at 3.15 and 2 at 3.16 Å) [SnTe₆ octahedron, angles 83 to 94°]", "Te1": "1 U at 3.01 Å, 2 Sn at 3.14 Å and 3 Na (2 at 3.26 and 1 at 3.33 Å)", "Te2": "1 U at 3.01 Å, 2 Sn at 3.15 and 3.16 Å and 3 Na (2 at 3.20 and 1 at 3.26 Å)"}, "lowest_mixture_of_other_formulas": [{"formula": "Na2UTe3", "space_group": "C2/m", "share_of_atoms": 0.5, "formation_energy_eV_per_atom": -1.124, "structure_is_by_analogy": true}, {"formula": "NaSn4Te5", "space_group": "Immm", "share_of_atoms": 0.392, "formation_energy_eV_per_atom": -0.415, "structure_is_from": "Alexandria"}, {"formula": "Na4SnTe4", "space_group": "P2_12_12_1", "share_of_atoms": 0.088, "formation_energy_eV_per_atom": -0.844, "structure_is_from": "the Materials Project"}, {"formula": "NaTe3", "space_group": "P-3c1", "share_of_atoms": 0.02, "formation_energy_eV_per_atom": -0.471, "structure_is_from": "the Materials Project"}], "energy_above_that_mixture_meV_per_atom": 9}, "structure": {"cell": {"a": 7.804, "b": 13.53, "c": 7.691, "beta": 109.81}, "sites": [["Na", "2a", 0, 0, 0], ["Na", "4g", 0, 0.3264, 0], ["U", "2d", 0, 0.5, 0.5], ["Sn", "4h", 0, 0.1652, 0.5], ["Te", "4i", 0.2597, 0, 0.734], ["Te", "8j", 0.2372, 0.3403, 0.7337]], "relaxed_in": "r²SCAN+rVV10", "before_relaxation": {"source": "a calculated one from the Alexandria database", "space_group": "C2/m", "cell": {"a": 7.886, "b": 13.67, "c": 7.799, "beta": 109.8}, "sites": [["Na", "2a", 0, 0, 0], ["Na", "4g", 0, 0.3261, 0], ["U", "2d", 0, 0.5, 0.5], ["Sn", "4h", 0, 0.1651, 0.5], ["Te", "4i", 0.2613, 0, 0.7303], ["Te", "8j", 0.2351, 0.3416, 0.7305]]}}, "notes_on_the_results": {"notes": ["Through its 6 Te, each Na shares edges with 6 Na, 2 U and 4 Sn, and corners with 2 U and 4 Sn. Through its 6 Te, U shares edges with 6 Na and 6 Sn, and corners with 6 Na. Through its 6 Te, Sn shares edges with 6 Na, 3 U and 3 Sn, and corners with 6 Na.", "The relaxed crystal is itself among the listed phases, one from Alexandria.", "Spin–orbit coupling changes the gap by at most a third, and on average narrows the direct gaps by under a third of the least one, so the bands are taken not to be inverted by it. Its band edges weren't searched for again with spin–orbit coupling, so its gap with that may be too wide.", "In r²SCAN+rVV10, a gap as narrow as this crystal's is often half the real one, or less."]}, "run_times": {"relaxation_and_ground_state": ["The learned potential PET-OMat, first guess at the structure, which DFT may not use (12 atoms): 8 s on 4 vCPUs (Intel Xeon).", "r²SCAN+rVV10 single point, 2 runs (12 atoms): 15 s (3×3×3 k-mesh, spin-polarised) and 21 s (60 k-points, light settings) on 4 vCPUs.", "r²SCAN+rVV10 single point, 11 runs (spin-polarised): from 13 s (12 atoms, 4×4×4 k-mesh, light settings) to 78 s (24 atoms, 75 k-points) on 16 vCPUs, summing to 5.2 min.", "r²SCAN+rVV10 relaxation (12 atoms, 60 k-points, spin-polarised, 6 steps): 3.4 min on 16 vCPUs (Intel Xeon).", "r²SCAN+rVV10 single point with band energies, 4 runs (24 atoms, spin-polarised): from 28 s (24 k-points, bands at 10 k-points) to 2.0 min (75 k-points, bands at 69 k-points) on 16 vCPUs, summing to 4.7 min.", "r²SCAN+rVV10+SOC single point with band energies (24 atoms, 24 k-points, bands at 10 k-points): 1.9 min on 16 vCPUs (Intel Xeon).", "Together these used 4.1 vCPU-hours."]}}